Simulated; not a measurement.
{"formula": "InCl", "space_group": "P2_13", "property": "relaxed structure and ground state", "method": {"name": "r²SCANh", "program": "dft", "in_general": "The crystal is relaxed with density functional theory in a plane-wave PAW code, using r²SCANh, a hybrid of r²SCAN with a tenth of exact exchange, with spin. DFT starts from a learned potential's guess (PET-MAD or PET-OMat) where that lies near the starting structure, and from the starting structure too where the guess goes far. A few collinear magnetic orders are tried wherever a moment survives, and the relaxation keeps the starting symmetry unless such an order lowers it. All this is at 0 K, for perfectly ordered crystals, without zero-point energy, spin–orbit coupling, a Hubbard U or long-range dispersion forces. Here r²SCAN relaxes each crystal first and searches its magnetic orders. r²SCANh then relaxes it again on a coarser k-mesh, and its energy is corrected to the usual mesh by the change that r²SCAN shows between the two. That leaves an error of about 2 meV per atom in an insulator, and up to 20 in a metal. Where both functionals give a crystal no moments and a gap of over 0.15 eV, and r²SCAN shows that the coarser mesh displaces its structure, that is corrected in the same way."}, "values": {"volume_Å3_per_atom": 29.72, "density_g_per_cm3": 4.2, "formation_energy_eV_per_atom": -0.983, "band_gap_eV": 2.95, "least_direct_gap_eV": 2.95, "magnetic_order": "none"}, "structure": {"cell": {"a": 12.39}, "sites": [["In", "4a", 0.0326, 0.0326, 0.0326], ["In", "4a", 0.4667, 0.4667, 0.4667], ["In", "12b", 0.0284, 0.7502, 0.7833], ["In", "12b", 0.0214, 0.7612, 0.2815], ["Cl", "4a", 0.2077, 0.2077, 0.2077], ["Cl", "4a", 0.8039, 0.8039, 0.8039], ["Cl", "12b", -0.0123, 0.3055, 0.9412], ["Cl", "12b", 0.0196, 0.3077, 0.4394]], "relaxed_in": "r²SCANh", "starting_structure": "a measured one from the Crystallography Open Database", "before_relaxation": {"space_group": "P2_13", "cell": {"a": 12.368}, "sites": [["In", "4a", 0.032, 0.032, 0.032], ["In", "4a", 0.469, 0.469, 0.469], ["In", "12b", 0.028, 0.752, 0.778], ["In", "12b", 0.0292, 0.7487, 0.2788], ["Cl", "4a", 0.2029, 0.2029, 0.2029], ["Cl", "4a", 0.7983, 0.7983, 0.7983], ["Cl", "12b", 0.004, 0.304, 0.9472], ["Cl", "12b", 0.0097, 0.3025, 0.45]]}}, "measured": ["Measured at an unlisted temperature: a = 12.368 Å (Acta Crystallographica 20, 905, 1966; COD 2310999). The relaxed volume is 0.5% larger. In the measured cell, the relaxed fractional coordinates put every atom within 0.22 Å of its measured place."], "notes_on_the_results": {"notes": ["Relaxed InCl: space group P2_13, 64 atoms in the primitive cell, 29.72 Å³ per atom, 4.20 g/cm³", "Neighbours: In1 and In2 have 3 Cl at 2.88 to 2.90 Å and 3 In at 3.52 to 3.71 Å. In3 has 5 Cl (3 at 2.87 to 2.90 and 2 at 3.44 to 3.56 Å) and 3 In (1 at 3.52 and 2 at 3.63 Å) [1 more Cl at 3.70 Å]. In4 has 3 Cl (1 at 2.84, 1 at 2.92 and 1 at 2.99 Å) and 3 In (2 at 3.64 and 1 at 3.71 Å) [1 more Cl at 3.48 Å]. Cl1 has 6 In (3 at 2.92 and 3 at 3.44 Å). Cl2 and Cl4 have 3 In at 2.84 to 2.90 Å. Cl3 has 3 In (1 at 2.87, 1 at 2.90 and 1 at 2.99 Å).", "Formation energy: −0.983 eV per atom, from tetragonal In (space group I4/mmm) and Cl₂ molecules.", "Magnetism: no moments.", "r²SCAN had relaxed the crystal to 29.49 Å³ per atom.", "Band gap (r²SCANh): 2.95 eV, direct, at a point near k = (0.28, 0.04, 0). On this structure r²SCAN's gap is 2.48 eV, and direct. Here k is in the reciprocal axes of the conventional cell."]}, "run_times": {"this_calculation": ["The learned potential PET-MAD, first guess at the structure, which DFT may not use (64 atoms): 14 s on 4 vCPUs (AMD EPYC).", "r²SCAN single point, 2 runs (64 atoms): 22 s (3×3×3 k-mesh) and 38 s (2×2×2 k-mesh, spin-polarised) on 16 vCPUs (AMD EPYC).", "r²SCAN single point (64 atoms, 4 k-points): 42 s on 4 vCPUs (Intel Xeon).", "r²SCAN relaxation, 2 runs (64 atoms): 27 s (3×3×3 k-mesh, 2 steps) and 1.7 min (2×2×2 k-mesh, 9 steps) on 16 vCPUs (AMD EPYC).", "r²SCANh relaxation (64 atoms, 4 k-points, 5 steps): 68 s on 32 vCPUs (AMD EPYC).", "r²SCAN single point with band energies, 4 runs (64 atoms, 2×2×2 k-mesh): from 23 s (bands at 7 k-points) to 53 s (bands at 14 k-points) on 16 vCPUs (AMD EPYC), summing to 2.8 min.", "r²SCANh single point with band energies (64 atoms, 4 k-points, bands at 3 k-points): 4.8 min on 32 vCPUs (AMD EPYC).", "Together these used 4.8 vCPU-hours."]}}